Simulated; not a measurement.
{"formula": "Ta2Ni4Zn3", "space_group": "P-3m1", "property": "Bader charges", "method": {"name": "r²SCAN, with Bader's analysis of the density", "program": "our DFT code", "known_error": "In our tests on over 100 crystals, our DFT code's and VASP's mean charges of an element differed by 0.01 e in the median, and by about 0.3 e at most, in perchlorates, where our DFT code's match a calculation with all the electrons."}, "notes": ["Sites are numbered by element in the order of the structure's list, and are given only where an element's atoms differ by 0.05 e or more.", "A Bader charge is not an oxidation state: in a salt it's usually smaller, and in an alloy it also counts how the atoms share the space.", "Our own script averages the atoms' charges, and gives any maximum of the density on a bond between two like atoms of a non-metal or metalloid to those atoms.", "Electrons between the atoms, as in an electride, count as an atom's unless the density has a maximum there.", "The values leave out spin–orbit coupling."], "values": {"mean_charges_e": {"Ta": 1.21, "Ni": -0.61, "Zn": 0.01}, "charges_of_unlike_sites_e": {"Ni1": -0.56, "Ni2": -0.66, "Zn1": 0.08, "Zn2": -0.03}, "mean_basin_volumes_Å3": {"Ta": 13.8, "Ni": 13.0, "Zn": 12.2}}, "structure": {"cell": {"a": 4.155, "c": 7.791}, "sites": [["Ta", "2d", "1/3", "2/3", 0.2178], ["Ni", "2c", 0, 0, 0.3431], ["Ni", "2d", "1/3", "2/3", 0.8962], ["Zn", "1a", 0, 0, 0], ["Zn", "2d", "1/3", "2/3", 0.5719]], "relaxed_in": "r²SCAN", "starting_structure": "a calculated one from the Alexandria database"}, "ground_state": {"method": "r²SCAN", "program": "our DFT code", "energy_above_hull_meV_per_atom": 78, "magnetic_order": "none"}, "run_times": {"this_property": ["Our DFT code, r²SCAN single point with Bader charges (9 atoms, 972 k-points): 66 s on 4 vCPUs (AMD EPYC)."]}}